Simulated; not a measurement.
{"formula": "Ge2SbS3", "space_group": "P2_1/m", "property": "optical response and colour of a metal", "method": {"name": "r²SCAN+rVV10", "program": "dft", "known_error": "In our tests on 21 metals, its reflectance near 633 nm missed the measured one by 4 percentage points in the median, but by 19 to 28 in copper, TiN and AuAl₂, and in an earlier test by 38 in VN."}, "notes": ["The spectrum is that of independent particles, without local fields or spin–orbit coupling. The free electrons' damping isn't calculated, but taken as 0.1 eV. The transitions between bands are smeared by 0.1 eV, and their lifetimes, which would smooth peaks and dips, are left out.", "A reflectance is a flat surface's at normal incidence, and the colour is that of its mirror reflection in daylight. They and ε are means over polarisations. The film is free-standing and has that mean ε, and the sunlight is AM1.5G. The sphere is far smaller than the wavelength, and a value for a range is a mean over photon energy. The dip is the lowest clear local minimum from 390 to 750 nm, and its place is only rough.", "Local fields would change ε most for light polarised perpendicular to its chains.", "The lowest plasmon is taken as the first energy at which ε₁ rises through zero with an ε₂ under 2, or under 5 if that zero is sharp. The strongest peak of energy loss can lie far higher."], "values": {"unscreened_plasma_energy_of_free_electrons_eV": 1.91, "least_unscreened_plasma_energy_over_polarisations_eV": 0.73, "polarisation_of_plasmon_and_onset": "in the direction in which the crystal conducts best", "lowest_plasmon_eV": 0.77, "interband_onset_eV": null, "width_of_clear_window_above_plasmon_eV": 0.15, "reflectance_percent": {"450 nm": 38, "550 nm": 35, "633 nm": 31, "650 nm": 31}, "permittivity_at_633_nm": {"ε1": 9.9, "ε2": 5.4}, "dip_in_reflectance": {"wavelength_nm": 630, "reflectance_percent": 31}, "interband_ε2": {"0.5 eV": 6.9, "0.75 eV": 4.7, "1 eV": 12, "1.25 eV": 7.9, "1.5 eV": 4.7, "2 eV": 5.2, "3 eV": 12, "5 eV": 12}, "colour_CIELAB": {"L*": 65, "a*": -3, "b*": -5, "C*": 5}, "sunlight_absorbed_by_an_opaque_piece_percent": 64, "daylight_through_a_10_nm_film_percent": 46, "width_of_hyperbolic_range_eV": 0.31, "absorption_of_a_small_sphere_in_water_um2_per_um3": {"400 to 700 nm": 7.7, "700 to 1350 nm": 3.7}, "mean_interband_ε2_from_800_to_2500_nm": 7.6}, "structure": {"cell": {"a": 7.527, "b": 3.557, "c": 10.541, "beta": 89.38}, "sites": [["Ge", "2e", 0.0119, 0.25, 0.3651], ["Ge", "2e", 0.3509, 0.25, 0.0454], ["Sb", "2e", 0.2534, 0.25, 0.7843], ["S", "2e", 0.522, 0.25, 0.2599], ["S", "2e", 0.8292, 0.25, 0.8974], ["S", "2e", 0.8137, 0.25, 0.5449]], "relaxed_in": "r²SCAN+rVV10", "starting_structure": "a calculated one from the Alexandria database"}, "ground_state": {"method": "r²SCAN+rVV10", "program": "dft", "energy_above_hull_meV_per_atom": 120, "magnetic_order": "none"}, "notes_on_the_results": {"notes": ["The free electrons' plasma energy is 1.91 eV (2.7 along b, 1.8 at 43° from c and 0.7 at 43° from a). The plasmon is given for light polarised in the direction in which the crystal conducts best. With the transitions between bands, the lowest plasmon lies at 0.77 eV, where that polarisation's ε₁ rises through zero and ε₂, with the free electrons' part, is 2.4. With such a loss a zero counts only if its width is under a fifth of its energy, and this one's width is 0.10 eV, which depends on the assumed damping.", "Up to 8 eV, the mean ε₂ of the transitions between bands has local peaks of 13 at 1.1 eV, 13 at 3.9 eV and 14 at 4.8 eV. For light polarised in the direction in which the crystal conducts best, the ε₂ of the transitions between bands is already over 1 at 0.3 eV, the lowest energy that is looked at, so no onset is given. It stays under 1 from the plasmon up to 0.92 eV, which is a clear window of 0.15 eV.", "At 633 nm, depending on the polarisation, the reflectance runs from 29 to 33%, a contrast of 4 points.", "Between 0.5 and 5 eV, a small sphere of it in water absorbs with its most prominent peak at 0.72 eV, where its cross-section for each volume is 7.9 μm² per μm³ and ε is −2.5 + 3.3i for the polarisation that absorbs most. By 5 eV that cross-section has risen further, to 45. The sphere's plasmon needs ε₁ near −3.5 and a small ε₂.", "From 0.37 eV to 0.68 eV the crystal is hyperbolic: ε₁ is negative for one polarisation and positive for another, and in both larger in size than ε₂. The loss matters least at 0.38 eV, where ε is −31 + 17i along b and 6.8 + 3.6i at 17° from a. Its lower end is set by the positive ε₁, and just beyond it ε is 6.1 + 6.2i nearly perpendicular to the bc plane. Its upper end is set by the negative ε₁, and just beyond it ε is −4.0 + 4.2i along b."]}, "run_times": {"this_property": ["r²SCAN+rVV10 single point with independent-particle optics (12 atoms, 192 k-points, 79 empty bands): 14 min on 16 vCPUs (AMD EPYC)."]}}